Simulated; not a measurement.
{"formula": "LaSnTe", "space_group": "I4/mmm", "property": "Mössbauer parameters", "of": {"nucleus": "119Sn"}, "method": {"name": "r²SCAN+rVV10", "program": "dft", "known_error": "In our tests its isomer shifts missed 27 measured ones by 0.12 mm/s on average, and its splittings were typically a quarter off, and too large for tin(II)."}, "notes": ["The parameters are for atoms at rest. Velocities are for the γ ray of 23.87 keV. The splitting has the sign of eQVzz, for the excited level's tabulated quadrupole moment Q of −132 mb (Stone, IAEA, INDC(NDS)-0833, 2021).", "The isomer shift is against CaSnO₃ or SnO₂, from the density at the nucleus by a straight line that is fitted to the measured shifts of 27 sites. How well it ranks similar crystals hasn't been tested.", "Spin–orbit coupling is left out, which can move the gradients at and beside Sn and Te. In our tests it moved some heavy elements' by next to nothing, and Bi's in Bi₂Se₃ by over half."], "values": {"sites": {"Sn": {"isomer_shift_mm_per_s": 2.23, "quadrupole_splitting_mm_per_s": 2.0, "Vzz_1e21_V_per_m2": -23.2, "asymmetry": 0.49, "Vzz_axis": "along c"}}}, "structure": {"cell": {"a": 4.364, "c": 19.805}, "sites": [["La", "4e", 0, 0, 0.142], ["Sn", "4c", 0, 0.5, 0], ["Te", "4e", 0, 0, 0.312]], "relaxed_in": "r²SCAN+rVV10", "starting_structure": "a calculated one from the Alexandria database"}, "ground_state": {"method": "r²SCAN+rVV10", "program": "dft", "energy_above_hull_meV_per_atom": 54, "magnetic_order": "none"}, "notes_on_the_results": {"notes": ["By Löwdin's projections, Sn's valence shell holds 1.48 s and 2.69 p electrons, of which the p orbital along the axis of Vzz holds 1.13 electrons, and the two across it 0.78 each on average. These counts move charge from anions to cations, so they compare only between sites with like neighbours, and to about 0.03 electron. In our tests such counts followed large changes of a gradient, but not always those of about 10%. In a few test crystals an s electron was worth about +3.6 mm/s of shift, and a p electron −0.4."]}, "run_times": {"this_property": ["r²SCAN+rVV10 single point with electric field gradients (6 atoms, 2,352 k-points): 7 s on 16 vCPUs (AMD EPYC).", "r²SCAN+rVV10 single point with electric field gradients (6 atoms, 1,125 k-points): 28 s on 4 vCPUs (Intel Xeon).", "r²SCAN+rVV10 single point (6 atoms, 512 k-points): 43 s on 4 vCPUs (Intel Xeon).", "Together these used 6.6 vCPU-minutes."]}}